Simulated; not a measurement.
{"formula": "PbICl", "space_group": "Pnma", "property": "band gap under pressure", "method": {"name": "r²SCAN+rVV10, from cells of slightly less and more volume with the shape and atoms relaxed, at 0 K", "program": "dft", "known_error": "In our tests of r²SCAN on nine mostly stiff crystals without moments, the gap's dE/d ln V was on average 1.0 eV from the measured one and its dE/dP 7 meV per GPa, though a soft crystal's error per GPa can be many times that."}, "notes": ["The slopes leave out spin–orbit coupling, which can change them.", "The remaining notes are on the crystal's structure and ground state.", "Without spin–orbit coupling, the gap in r²SCAN+rVV10 of a halide of Tl or Pb is typically about 10% too narrow.", "With spin–orbit coupling a gap in r²SCAN+rVV10 is usually too narrow, so it needn't be nearer the real one than the gap without."], "caution": "The crystal's structure or ground state is in some doubt; see the notes after the results.", "structure": {"cell": {"a": 8.177, "b": 4.59, "c": 9.634}, "sites": [["Pb", "4c", 0.2069, 0.25, 0.1237], ["I", "4c", 0.4689, 0.25, 0.8304], ["Cl", "4c", 0.3598, 0.25, 0.4405]], "relaxed_in": "r²SCAN+rVV10", "starting_structure": "a calculated one from the Materials Project"}, "values": {"gap_slope_with_pressure_meV_per_GPa": null, "gap_slope_with_log_volume_eV": null, "least_direct_gap_slope_with_log_volume_eV": null, "hydrostatic_bulk_modulus_GPa": null}, "ground_state": {"method": "r²SCAN+rVV10", "program": "dft", "energy_above_hull_meV_per_atom": 0, "band_gap_eV": 3.12, "band_gap_with_spin_orbit_eV": 2.35, "magnetic_order": "none"}, "notes_on_the_results": {"notes": ["Under pressure the cell's shape doesn't follow smoothly, so the numbers that follow may be far off, and don't count as results. With 2% less and more volume (steps of 0.02 in ln V), and the shape and atoms relaxed, the pressure changes by +0.68 and −0.45 GPa, which is a bulk modulus of 28.2 GPa. Each 1% of volume changes a by 0.33%, b by 0.24% and c by 0.43%. The r²SCAN+rVV10 gap changes by +47 meV when squeezed and by −26 meV when stretched. Those make no single slope. The squeezed side alone gives a dE/d ln V of −2.36 eV and the stretched side −1.31, and neither counts as a result. The least direct gap changes by +31 meV when squeezed and by −12 meV when stretched. Those make no single slope. The squeezed side alone gives a dE/d ln V of −1.57 eV and the stretched side −0.59, and neither counts as a result.", "The remaining notes are on the crystal's structure and ground state.", "Learned potentials relaxed some other structures of this formula and put them higher, and DFT didn't calculate them, so one may still be lower."]}, "run_times": {"this_property": ["r²SCAN+rVV10 relaxation in a fixed cell, 8 runs (12 atoms, 108 k-points): from 9 s (1 step) to 32 s (6 steps) on 16 vCPUs (AMD EPYC), summing to 3.1 min.", "r²SCAN+rVV10 single point with band energies, 3 runs (12 atoms, 45 k-points, bands at 51 k-points): 9 to 11 s each on 16 vCPUs (AMD EPYC), summing to 30 s.", "Together these used 57 vCPU-minutes."]}}